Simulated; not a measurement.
{"formula": "NbNi15Sn4", "space_group": "P4/mmm", "property": "plasma frequency and Fermi velocity", "method": {"name": "r²SCAN", "program": "The DFT code and BoltzTraP2 26.3.1", "known_error": "In our tests on 28 metals, its plasma frequencies missed the measured ones by 13% in the median and were mostly too high, most of all in the magnets Fe and FeSn, at 1.7 and 2.6 times the measured."}, "notes": ["BoltzTraP2 interpolated the bands from 546 irreducible k-points. The sums over the Fermi surface are at 300 K, without spin–orbit coupling. The plasma frequency is Drude's, unscreened. All electrons are taken to have one mean free path λ, which isn't calculated. Correlations that make electrons heavier are left out."], "structure": {"cell": {"a": 3.682, "c": 18.344}, "sites": [["Nb", "1a", 0, 0, 0], ["Ni", "1c", 0.5, 0.5, 0], ["Ni", "2e", 0, 0.5, 0.5], ["Ni", "2h", 0.5, 0.5, 0.197], ["Ni", "2h", 0.5, 0.5, 0.3987], ["Ni", "4i", 0, 0.5, 0.0956], ["Ni", "4i", 0, 0.5, 0.2985], ["Sn", "2g", 0, 0, 0.1993], ["Sn", "2g", 0, 0, 0.3999]], "relaxed_in": "r²SCAN", "starting_structure": "a calculated one from the Alexandria database"}, "values": {"plasma_frequency_eV": 1.88, "rms_fermi_velocity_1e5_m_per_s": 3.04, "resistivity_times_mean_free_path_1e-16_ohm_m2": 43.7, "lowest_plasma_frequency_eV": 1.37, "highest_plasma_frequency_eV": 2.09, "resistivity_times_mean_free_path_along_best_axis_1e-16_ohm_m2": 34.5, "resistivity_times_mean_free_path_along_worst_axis_1e-16_ohm_m2": 93.4}, "ground_state": {"method": "r²SCAN", "program": "dft", "energy_above_hull_meV_per_atom": 0, "magnetic_order": "none"}, "notes_on_the_results": {"notes": ["The plasma frequency is 2.09 eV in the ab plane and 1.37 along c, with a root mean square of 1.88. On their own k-mesh, these sums have 0.18 states per eV and atom at the Fermi level.", "The resistivity times λ is 34.5 × 10⁻¹⁶ Ω m² in the ab plane and 93.4 along c, with a harmonic mean of 43.7."]}, "run_times": {"this_property": ["r²SCAN single point with band energies, 8 runs (20 atoms, 256 k-points): from 12 s (bands at 45 k-points) to 61 s (bands at 320 k-points) on 16 vCPUs (AMD EPYC), summing to 4.7 min.", "BoltzTraP2, band interpolation and Boltzmann transport, 4 runs (20 atoms, 16 bands): from 4 s (45 irreducible k-points) to 8 s (546 irreducible k-points) on 4 vCPUs (AMD EPYC), summing to 22 s.", "Together these used 76 vCPU-minutes."]}}